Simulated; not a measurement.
{"formula": "BaSr", "space_group": "P-6m2", "property": "Bader charges", "method": {"name": "r²SCAN, with Bader's analysis of the density", "program": "our DFT code", "known_error": "In our tests on over 100 crystals, our DFT code's and VASP's mean charges of an element differed by 0.01 e in the median, and by about 0.3 e at most, in perchlorates, where our DFT code's match a calculation with all the electrons."}, "notes": ["A Bader charge is not an oxidation state: in a salt it's usually smaller, and in an alloy it also counts how the atoms share the space.", "Our own script averages the atoms' charges, and gives any maximum of the density on a bond between two like atoms of a non-metal or metalloid to those atoms."], "caution": "Some of these results are doubtful; see the notes after them.", "values": {"mean_charges_e": null}, "structure": {"cell": {"a": 4.445, "c": 7.204}, "sites": [["Ba", "1a", 0, 0, 0], ["Sr", "1d", "1/3", "2/3", 0.5]], "relaxed_in": "r²SCAN", "starting_structure": "a calculated one from the Open Quantum Materials Database"}, "ground_state": {"method": "r²SCAN", "program": "our DFT code", "energy_above_hull_meV_per_atom": 0, "magnetic_order": "ferromagnetic", "kind_of_order_is_decided_in_this_method": false}, "notes_on_the_results": {"notes": ["A run for this analysis departs from the ground state's: the energy differs by over 25 meV per atom. So one of the two isn't converged, or they are in different states. For that reason its figures, which follow, don't count as the crystal's values.", "Bader charges, in e, as each element's mean: Ba +0.17 and Sr −0.17.", "The atoms' regions have mean volumes, in Å³, of: Ba 59.1 and Sr 64.1.", "The remaining notes are on the crystal's structure and ground state.", "DFT often gives a metal weak moments that the real one lacks, so this one's may not be real."]}, "run_times": {"this_property": ["Our DFT code, r²SCAN single point with Bader charges, 2 runs (2 atoms, 2,250 k-points, spin-polarised): 2.0 to 2.2 min each on 4 vCPUs (AMD EPYC)."]}}